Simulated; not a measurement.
{"formula": "YTaSi", "space_group": "I4/mmm", "property": "altermagnetism and spin splitting", "method": {"name": "r²SCAN", "program": "dft", "known_error": "Its classing of a given order agreed with a second analysis for all 137 antiferromagnets in our tests, so it is as sure as the calculated order and structure."}, "notes": ["These values belong to the calculated collinear order, which may well not be the real one, and another order would have others.", "The values leave out spin–orbit coupling.", "The remaining notes are on the crystal's structure and ground state.", "r²SCAN can give a metal moments that are too large, or that the real one lacks, and can choose the wrong order."], "values": {"is_altermagnet": false, "largest_spin_moment_within_a_sphere_μB": 0.18}, "structure": {"cell": {"a": 3.982, "c": 15.672}, "sites": [["Y", "4e", 0, 0, 0.1756], ["Ta", "4c", 0, 0.5, 0], ["Si", "4e", 0, 0, 0.38]], "relaxed_in": "r²SCAN", "starting_structure": "a calculated one from the Alexandria database"}, "ground_state": {"method": "r²SCAN", "program": "dft", "energy_above_hull_meV_per_atom": 40, "magnetic_order": "antiferromagnetic"}, "notes_on_the_results": {"notes": ["In the calculated order, spins are parallel out to 3.98 Å, and opposed in all of the Y–Y pairs at 5.50 Å and in none at 5.63 Å. The real crystal's pattern can be another.", "It isn't an altermagnet, since a translation takes one spin's atoms to the other's, which makes the two spins' bands the same at every k-point. None of the orders that were searched is one.", "The remaining notes are on the crystal's structure and ground state.", "The crystal lies 40 meV per atom above another structure of this formula, one from OQMD in space group P4/nmm."]}}